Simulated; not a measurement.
{"formula": "TiPd4Au4", "space_group": "I4/mmm", "property": "electric field gradients and quadrupole couplings", "method": {"name": "r²SCAN", "program": "our DFT code", "known_error": "These runs use's own PAW data, which differ from the ground state's."}, "notes": ["The gradients are for atoms at rest. Vzz is the tensor's principal value of largest size. A coupling is the size of eQVzz/h, for the isotope's tabulated quadrupole moment Q (Stone, IAEA, INDC(NDS)-0833, 2021).", "Spin–orbit coupling is left out, which can move the gradients at and beside Au. In our tests it moved some heavy elements' by next to nothing, and Bi's in Bi₂Se₃ by over half."], "caution": "Some of these results are doubtful; see the notes after them.", "structure": {"cell": {"a": 8.641, "c": 3.859}, "sites": [["Ti", "2a", 0, 0, 0], ["Pd", "8h", 0.3415, 0.3415, 0], ["Au", "8i", 0.3272, 0, 0]], "relaxed_in": "r²SCAN", "starting_structure": "a guess, made by putting other elements into another crystal's structure, and relaxing or resizing it with learned potentials"}, "values": {"sites": {"Ti": {"Vzz_1e21_V_per_m2": -1.18, "asymmetry": 0.0, "isotope": "49Ti", "quadrupole_coupling_size_MHz": 7.04, "highest_NQR_line_MHz": 1.51}, "Pd": {"Vzz_1e21_V_per_m2": -6.12, "asymmetry": 0.39, "isotope": "105Pd", "quadrupole_coupling_size_MHz": 97.7, "highest_NQR_line_MHz": 28.5}, "Au": {"Vzz_1e21_V_per_m2": 7.39, "asymmetry": 0.44, "Vzz_axis": "at right angles to c (along its bonds to Au and Ti)", "isotope": "197Au", "quadrupole_coupling_size_MHz": 97.7, "highest_NQR_line_MHz": 50.4}}}, "ground_state": {"method": "r²SCAN", "program": "our DFT code", "energy_above_hull_meV_per_atom": 0, "magnetic_order": "none"}, "notes_on_the_results": {"notes": ["By Löwdin's projections in our DFT code, Au's d orbitals hold 9.70 electrons, and dxy + dx²−y² − (dxz + dyz)/2 − dz² is +0.04, with z along the axis of Vzz. These counts move charge from anions to cations, so they compare only between sites with like neighbours, and to about 0.03 electron. A positive imbalance makes Vzz more positive, but uneven p orbitals, which aren't counted, often outweigh it.", "The gradient at Pd is what is left of large parts that cancel. In our repeats of gradients over 0.3 × 10²¹ V/m² that passed our other checks, our DFT code's and VASP's sizes differed by over a quarter at 3 of 36 sites of Pd.", "The gradient at Au is less sure than the known error says. Those of linear gold(I) were 11 to 38% too small, and those of square-planar gold(III) up to 1.9 mm/s off, most of all where the measured one is near zero.", "At Ti and Pd, a coarser mesh of k-points may change the gradient by up to a quarter, or by 0.04 × 10²¹ V/m² where it is small."]}, "run_times": {"this_property": ["Our DFT code, r²SCAN single point with electric field gradients (9 atoms, 3,000 k-points): 58 s on 4 vCPUs (Intel Xeon).", "Our DFT code, r²SCAN single point with electric field gradients on a coarser k-mesh as a check (9 atoms, 1,296 k-points): 60 s on 4 vCPUs (Intel Xeon).", "Our DFT code, r²SCAN single point (9 atoms, 648 k-points): 26 s on 4 vCPUs (AMD EPYC).", "Together these used 9.6 vCPU-minutes."]}}